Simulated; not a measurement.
{"formula": "PuCu2P2", "space_group": "P-3m1", "property": "magnetic ground state among collinear orders", "method": {"name": "r²SCAN", "program": "dft", "known_error": "On compounds of Ce, Yb and the actinides in our tests, it told rightly whether a magnet has a net moment or is an antiferromagnet in 29 of 41, and gave moments to 30 of 43 that have no magnetic order."}, "notes": ["The moments are spins alone, and a site's is that within a sphere whose radius is about 0.4 of its atom's shortest bond.", "The values with spin–orbit coupling rest on a further run, with no atom moved and the spins started along c. All the others leave it out. A small change in an actinide's spin doesn't show that the coupling matters little.", "A partly filled 5f shell has several states in r²SCAN, and a calculation can end in one that is up to 0.1 eV per atom above the lowest, with another gap and another ranking of the magnetic orders. In our tests, r²SCAN's volumes for metals with moments on plutonium ran from 6% too small to 10% too large.", "The moments on plutonium are the spins alone, without the orbital moment, which opposes the spin and is usually as large or larger. The real moments on plutonium, and their order, may be quite different, and in many such metals they vanish. With five 5f electrons plutonium's real moment is about 1 μB at most, and with six it is zero, so a larger spin here doesn't mean a larger real moment.", "The fillings of the 5f orbitals in these states weren't compared, so some of the difference between them may not be a coupling of the spins.", "DFT can miss strong correlation in the 5f bands of plutonium, so the real states at the Fermi level may be quite different.", "r²SCAN can give a metal moments that are too large, or that the real one lacks, and can choose the wrong order."], "caution": "Some of these results are doubtful; see the notes after them.", "structure": {"cell": {"a": 3.918, "c": 6.38}, "sites": [["Pu", "1a", 0, 0, 0], ["Cu", "2d", "1/3", "2/3", 0.369], ["P", "2d", "1/3", "2/3", 0.7379]], "relaxed_in": "r²SCAN", "starting_structure": "a calculated one from the Alexandria database"}, "values": {"magnetic_order": "antiferromagnetic", "kind_of_order_is_decided_in_this_method": true, "net_moment_μB_per_formula_unit": 0.0, "site_moments_μB": {"Pu": [4.54, -4.54], "P": [0.05, -0.05]}, "with_spin_orbit": {"sizes_of_spin_moments_μB": {"Pu": 4.21}}, "without_it_on_the_same_k_points": {"sizes_of_spin_moments_μB": {"Pu": 4.54}}, "list_of_orders_from_another_structure_or_filling": [{"order": "the ground state's order (spins opposed in 2/3 of the Pu–Pu pairs at 3.92 Å, none at 6.37 Å and 2/3 at 6.79 Å)", "energy_meV_per_magnetic_atom": -158}, {"order": "spins opposed in 2/3 of the Pu–Pu pairs at 3.92 Å, all at 6.37 Å and 2/3 at 6.79 Å", "energy_meV_per_magnetic_atom": -133}, {"order": "spins opposed in 2/3 of the Pu–Pu pairs at 3.92 Å, all at 6.37 Å and 1/3 at 6.79 Å", "energy_meV_per_magnetic_atom": -105}, {"order": "spins opposed in 2/3 of the Pu–Pu pairs at 3.92 Å, none at 6.37 Å and 1/3 at 6.79 Å", "energy_meV_per_magnetic_atom": -102}, {"order": "parallel spins", "energy_meV_per_magnetic_atom": 0}]}, "ground_state": {"method": "r²SCAN", "program": "dft", "energy_above_hull_meV_per_atom": 0}, "notes_on_the_results": {"notes": ["By their coarse meshes of k-points, the list's energies can be several meV off.", "The runs in the list of orders had another structure, spin state or filling of the orbitals than the ground state, so their energies don't measure the coupling of its spins.", "Spins are opposed in 2/3 of the Pu–Pu pairs at 3.92 Å. The spins form alternating (100) layers, 3.4 Å apart.", "This is the lowest state found from six collinear starts. The list's distances and energies, per Pu, are from rougher runs with fewer k-points, on the structure to which parallel spins first relaxed. With the two compared states relaxed and with the full k-points, this state lies 55 meV per Pu below parallel spins. The list leaves out further states, from −16.3 up.", "Parallel spins gain 30 meV per Pu by a distortion that changes the crystal's symmetry, to which an opposed order led, and the comparison allows for that. Much of that gain may come from another filling of the f orbitals, and not from the atoms' moves.", "In its magnetic order, a distortion shifts atoms by up to 0.03 Å, which is averaged out in the structure that is given.", "The list's differences are far larger than the final runs', so its states probably have other fillings of the orbitals, and those differences aren't couplings of the spins.", "Spin–orbit coupling takes the ground state's density of states at the Fermi level from 0.46 to 0.85 per eV per atom. So large a change may come from a sharp peak, and is then unreliable."]}}